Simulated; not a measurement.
{"formula": "Cu3NbS4", "space_group": "P-43m", "property": "point defect", "of": {"defect": "Mn on Nb's site"}, "method": {"name": "HSE06 supercell at one k-point, with the atoms held where r²SCAN left them after a search in PBEsol, and corrected for its size", "program": "VASP 6.6.1, with our DFT code for the band gap and the permittivities, and pydefect 0.10.1 for the correction", "known_error": "Twelve levels of V to Ni in five semiconductors, none an oxide or halide, lay 0.2 eV too near the valence band on average and up to 0.75."}, "notes": ["Where Mn has a partly filled d or f shell, its levels are less sure, since its structures and spins are r²SCAN's, and a hybrid too can misplace such a shell.", "Only the nearest neighbours are listed, so longer bonds may be left out.", "The remaining notes are on the crystal's structure and ground state.", "r²SCAN puts Cu's and Ag's filled d levels too high, so such a compound's gap is typically 0.6 to 1.1 eV too narrow, and can close."], "caution": "Some of these results are doubtful; see the notes after them.", "structure": {"cell": {"a": 5.485}, "sites": [["Cu", "3c", 0, 0.5, 0.5], ["Nb", "1b", 0.5, 0.5, 0.5], ["S", "4e", 0.2568, 0.2568, 0.2568]], "relaxed_in": "r²SCAN", "starting_structure": "a measured one from the Crystallography Open Database"}, "values": {"host_band_gap_eV": 2.63, "stable_charges": [0, -1, -2], "transition_levels": [{"charges": "0/-1", "above_valence_band_eV": 1.33, "below_conduction_band_eV": 1.29}, {"charges": "-1/-2", "above_valence_band_eV": 2.18, "below_conduction_band_eV": 0.45}]}, "ground_state": {"method": "r²SCAN", "program": "our DFT code", "energy_above_hull_meV_per_atom": 0, "magnetic_order": "none"}, "notes_on_the_results": {"notes": ["Charges from +2 to −4 were calculated, in a supercell of 48 atoms whose images lie 9.5 Å apart. There, at one mean-value k-point, away from Γ, VASP relaxed 36 defect structures with PBEsol, and then, with r²SCAN, the best at each charge that the defect held. A relaxation stops, often at its first step in the second functional, once it is predicted to gain under 4 meV more in the first or 8 meV in the second, and that gain is counted. One that runs out of steps may have up to 50 meV left. The size correction (after Kumagai and Oba) uses a static permittivity of 6.4.", "VASP then ran HSE06 on four of the defect's structures and on the perfect cell, with the atoms held. Those are the states that were stable in r²SCAN or might become so, and the hybrid hasn't tested any other charge. The valence-band top is the perfect cell's highest level, moved by r²SCAN's step from its k-point to the true top, and the gap of 2.6 eV is HSE06's by our DFT code.", "As the Fermi level rises through the gap, the defect's charge goes from 0 to −1, then −2. (0/−1) lies 1.33 eV above the valence-band top and 1.29 eV below the conduction-band bottom. (−1/−2) lies 2.18 eV above the valence-band top and 0.45 eV below the conduction-band bottom. No positive state was found to be stable in the gap.", "Counting from the valence-band top, the study from r²SCAN's energies, in the same gap, has (0/−1) at 1.78 eV; (−1/−2) at 2.52 eV.", "At a charge of 0, with two unpaired electrons and 77% of the atoms' spin on one Mn, it has 4 S at 2.18 Å and 6 Cu at 2.70 Å, where Nb had 4 S at 2.31 Å and 6 Cu at 2.74 Å. At a charge of −1, with three unpaired electrons and 87% of the atoms' spin on one Mn, it has 4 S at 2.23 to 2.26 Å and 6 Cu at 2.63 to 2.76 Å, where Nb had 4 S at 2.31 Å and 6 Cu at 2.74 Å. At a charge of −2, with four unpaired electrons and 94% of the atoms' spin on one Mn, it has 4 S at 2.29 to 2.35 Å and 6 Cu at 2.68 to 2.72 Å, where Nb had 4 S at 2.31 Å and 6 Cu at 2.74 Å.", "HSE06 often makes so wide a gap too narrow, by a few tenths of an eV or, in the widest, by over 2 eV, so levels may lie further from one edge or both than is given, and one just inside the true gap may be missed."]}, "run_times": {"this_property": ["Our DFT code, r²SCAN single point (8 atoms, 54 k-points): 7 s on 4 vCPUs (AMD EPYC).", "Our DFT code, HSE06 single point with band energies (8 atoms, 54 k-points, bands at 5 k-points): 41 s on 16 vCPUs (AMD EPYC).", "Our DFT code, r²SCAN single point with band energies (8 atoms, 108 k-points, bands at 4 k-points): 8 s on 4 vCPUs (AMD EPYC).", "Our DFT code, r²SCAN DFPT Γ-point phonons, permittivity and Born charges with their ground state (8 atoms, 5×5×5 k-mesh, further k-points of its own for the field's response): 19 s on 16 vCPUs (AMD EPYC).", "pydefect, finite-size charge corrections, 37 runs: 2 to 4 s each on 4 vCPUs, summing to 95 s.", "Its runs, timed or not, include those on the perfect crystal, and the semilocal search for the defect's structures."]}}